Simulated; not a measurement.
{"formula": "MnFeNi4", "space_group": "C2/m", "property": "electric field gradients and quadrupole couplings", "method": {"name": "r²SCAN", "program": "our DFT code", "known_error": "In our tests on 74 crystals, none a known magnet or with a U, 83 quadrupole couplings lay typically 10% from the measured ones, but small ones can be far off, and in four salts with nearly degenerate d orbitals Fe's Mössbauer splittings were mostly 1.6 to 3 times too large."}, "notes": ["The gradients are for atoms at rest. Vzz is the tensor's principal value of largest size. A coupling is the size of eQVzz/h, for the isotope's tabulated quadrupole moment Q (Stone, IAEA, INDC(NDS)-0833, 2021). A site's number counts its element's sites in the structure's order.", "The gradients are those of the magnetic state, whose order, uneven filling of the orbitals or slight distortion can give a site a gradient or an asymmetry that the structure's symmetry forbids. Where it makes a site's atoms differ, the largest is given. An NQR line leaves out the hyperfine field of that order, which would split it.", "The remaining notes are on the crystal's structure and ground state.", "r²SCAN puts the magnetic metals Cr, Fe and Co too low in energy beside many of their compounds, so one that has been made can seem unstable, most of all where that element is among its competing phases.", "r²SCAN can give a metal moments that are too large, or that the real one lacks, and can choose the wrong order."], "caution": "Some of these results are doubtful; see the notes after them.", "values": {"sites": {"Mn": {"Vzz_1e21_V_per_m2": -0.34, "asymmetry": 0.16, "Vzz_axis": "along c (towards a neighbouring Fe)", "isotope": "55Mn", "quadrupole_coupling_size_MHz": 2.68, "highest_NQR_line_MHz": 0.8}, "Fe": {"Vzz_1e21_V_per_m2": -1.53, "asymmetry": 0.54}, "Ni1": {"Vzz_1e21_V_per_m2": 3.13, "asymmetry": 0.36, "isotope": "61Ni", "quadrupole_coupling_size_MHz": 12.2, "highest_NQR_line_MHz": 6.25}, "Ni2": {"Vzz_1e21_V_per_m2": 4.89, "asymmetry": 0.26, "isotope": "61Ni", "quadrupole_coupling_size_MHz": 19.1, "highest_NQR_line_MHz": 9.68}}}, "structure": {"cell": {"a": 8.168, "b": 3.35, "c": 5.221, "beta": 108.62}, "sites": [["Mn", "2a", 0, 0, 0], ["Fe", "2c", 0, 0, 0.5], ["Ni", "4i", 0.3328, 0, 0.6592], ["Ni", "4i", 0.3343, 0, 0.1739]], "relaxed_in": "r²SCAN", "starting_structure": "a calculated one from the Alexandria database"}, "ground_state": {"method": "r²SCAN", "program": "our DFT code", "energy_above_hull_meV_per_atom": 95, "magnetic_order": "ferromagnetic"}, "notes_on_the_results": {"notes": ["By Löwdin's projections, Mn's d orbitals hold 5.73 electrons, and dxy + dx²−y² − (dxz + dyz)/2 − dz² is −0.03, with z along the axis of Vzz. These counts move charge from anions to cations, so they compare only between sites with like neighbours, and to about 0.03 electron. A positive imbalance makes Vzz more positive, but uneven p orbitals, which aren't counted, often outweigh it.", "The gradient at Ni1 and Ni2 is less sure than the known error says. In our repeats of gradients over 0.3 × 10²¹ V/m² that passed our other checks, our DFT code's and VASP's sizes differed by over a quarter at 17 of 48 sites of Ni and 12 of 44 of Ir, against 4% of all others.", "At Fe, Ni1 and Ni2, a coarser mesh of k-points may change the gradient by up to a quarter, or by 0.04 × 10²¹ V/m² where it is small."]}, "run_times": {"this_property": ["Our DFT code, r²SCAN single point with electric field gradients, 2 runs (6 atoms, spin-polarised): 59 s (2,800 k-points) and 2.4 min (6,480 k-points) on 16 vCPUs (AMD EPYC).", "Our DFT code, r²SCAN single point (6 atoms, 1,280 k-points, spin-polarised): 30 s on 16 vCPUs (AMD EPYC).", "Together these used 62 vCPU-minutes."]}}